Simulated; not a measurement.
{"formula": "K6InO4", "space_group": "P6_3mc", "property": "Bader charges", "method": {"name": "r²SCAN, with Bader's analysis of the density", "program": "our DFT code", "known_error": "In our tests on over 100 crystals, our DFT code's and VASP's mean charges of an element differed by 0.01 e in the median, and by about 0.3 e at most, in perchlorates, where our DFT code's match a calculation with all the electrons."}, "notes": ["Sites are numbered by element in the order of the structure's list, and are given only where an element's atoms differ by 0.05 e or more.", "A Bader charge is not an oxidation state: in a salt it's usually smaller, and in an alloy it also counts how the atoms share the space.", "Our own script averages the atoms' charges, and gives any maximum of the density on a bond between two like atoms of a non-metal or metalloid to those atoms.", "Electrons between the atoms, as in an electride, count as an atom's unless the density has a maximum there."], "values": {"mean_charges_e": {"K": 0.74, "In": 1.57, "O": -1.44}, "charges_of_unlike_sites_e": {"K1": 0.69, "K2": 0.78}, "mean_basin_volumes_Å3": {"K": 21.8, "In": 15.3, "O": 20.3}, "electrons_outside_the_atoms_per_formula_unit": 0.23}, "structure": {"cell": {"a": 9.08, "c": 6.563}, "sites": [["K", "6c", 0.1387, 0.8613, 0], ["K", "6c", 0.4604, 0.5396, 0.3306], ["In", "2b", "1/3", "2/3", 0.7359], ["O", "2b", "1/3", "2/3", 0.0555], ["O", "6c", 0.2081, 0.7919, 0.6221]], "relaxed_in": "r²SCAN", "starting_structure": "a calculated one from the Alexandria database"}, "ground_state": {"method": "r²SCAN", "program": "our DFT code", "energy_above_hull_meV_per_atom": 63, "magnetic_order": "none"}, "notes_on_the_results": {"notes": ["The density has maxima away from the nuclei, whose 0.23 electrons per formula unit belong to no atom.", "The basins leave out 3% of the cell, where the density is under 0.001 electrons per bohr³ or belongs to no atom.", "The remaining notes are on the crystal's structure and ground state.", "The ground state's Fermi level lies about 1.4 eV above a gap of about 2.2 eV, with 2 electrons between them for every 22 atoms."]}, "run_times": {"this_property": ["Our DFT code, r²SCAN single point with Bader charges (22 atoms, 288 k-points): 24 s on 16 vCPUs (Intel Xeon)."]}}